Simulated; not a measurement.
{"formula": "Ru2HfSn", "space_group": "Fm-3m", "property": "relaxed structure and ground state", "method": {"name": "SCAN", "program": "VASP 6.6.1", "in_general": "The crystal is relaxed with density functional theory in VASP, a plane-wave PAW code, using SCAN, a meta-GGA functional, with spin. DFT starts from a learned potential's guess (PET-MAD or PET-OMat) where that lies near the starting structure, and from the starting structure too where the guess goes far. A few collinear magnetic orders are tried wherever a moment survives, and the relaxation keeps the starting symmetry unless such an order lowers it. All this is at 0 K, for perfectly ordered crystals, without zero-point energy, spin–orbit coupling, a Hubbard U or long-range dispersion forces. VASP gives the energies, forces and stresses, and our own optimiser moves the atoms and the cell, with the stress corrected for the finite cutoff."}, "values": {"volume_Å3_per_atom": 16.18, "density_g_per_cm3": 12.81, "formation_energy_eV_per_atom": -0.718, "band_gap_eV": 0.0, "magnetic_order": "none"}, "structure": {"cell": {"a": 6.373}, "sites": [["Ru", "8c", 0.25, 0.25, 0.25], ["Hf", "4a", 0, 0, 0], ["Sn", "4b", 0.5, 0.5, 0.5]], "relaxed_in": "SCAN", "starting_structure": "a calculated one from the Materials Project", "before_relaxation": {"space_group": "Fm-3m", "cell": {"a": 6.402}, "sites": [["Ru", "8c", 0.25, 0.25, 0.25], ["Hf", "4a", 0, 0, 0], ["Sn", "4b", 0.5, 0.5, 0.5]]}}, "notes_on_the_results": {"notes": ["Relaxed Ru₂HfSn: space group Fm-3m, 4 atoms in the primitive cell, 16.18 Å³ per atom, 12.81 g/cm³", "Neighbours: Ru has 4 Hf at 2.76 Å, 4 Sn at 2.76 Å and 6 Ru at 3.19 Å. Hf has 8 Ru at 2.76 Å and 6 Sn at 3.19 Å. Sn has 8 Ru at 2.76 Å and 6 Hf at 3.19 Å.", "Formation energy: −0.718 eV per atom, from hcp Ru (space group P6_3/mmc), hcp Hf (space group P6_3/mmc) and grey Sn (space group Fd-3m).", "Magnetism: no moments. No lower state came from starting with parallel spins.", "Band gap (SCAN): none, or under 0.05 eV, as the valence and conduction bands touch or nearly do. They are at most 0.01 eV apart, and the search goes no further. The density of states at the Fermi level, averaged over about 0.1 eV, is under 0.02 per eV per atom."]}, "run_times": {"this_calculation": ["The learned potential PET-MAD, first guess at the structure, which DFT may not use (4 atoms): 13 s on 4 vCPUs (AMD EPYC).", "VASP, SCAN single point, 3 runs (4 atoms, light settings): from 37 s (7×7×7 k-mesh) to 1.7 min (7×7×7 k-mesh, spin-polarised) on 4 vCPUs (AMD EPYC), summing to 3.6 min.", "The learned potential PET-OMat, finite-difference Hessian to precondition DFT's relaxation, 2 runs (4 atoms): 7 to 10 s each on 4 vCPUs.", "VASP, SCAN relaxation (4 atoms, 7×7×7 k-mesh, 3 steps): 2.5 min on 4 vCPUs (AMD EPYC).", "VASP, SCAN relaxation (4 atoms, 12×12×12 k-mesh, 3 steps): 4.0 min on 16 vCPUs (AMD EPYC).", "VASP, SCAN single point with band energies (4 atoms, 9×9×9 k-mesh, bands at 259 k-points): 6.6 min on 4 vCPUs (AMD EPYC).", "Together these used 2.0 vCPU-hours."]}}